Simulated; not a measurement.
{"formula": "SrSnBi4", "space_group": "C2/m", "property": "Bader charges", "method": {"name": "r²SCAN+rVV10, with Bader's analysis of the density", "program": "our DFT code", "known_error": "In our tests on over 100 crystals, our DFT code's and VASP's mean charges of an element differed by 0.01 e in the median, and by about 0.3 e at most, in perchlorates, where our DFT code's match a calculation with all the electrons."}, "notes": ["Sites are numbered by element in the order of the structure's list, and are given only where an element's atoms differ by 0.05 e or more.", "A Bader charge is not an oxidation state: in a salt it's usually smaller, and in an alloy it also counts how the atoms share the space.", "Our own script averages the atoms' charges, and gives any maximum of the density on a bond between two like atoms of a non-metal or metalloid to those atoms.", "Electrons between the atoms, as in an electride, count as an atom's unless the density has a maximum there.", "The values leave out spin–orbit coupling."], "structure": {"cell": {"a": 16.198, "b": 8.127, "c": 6.483, "beta": 108.88}, "sites": [["Sr", "4i", 0.1994, 0, 0.2877], ["Sn", "4i", 0.4314, 0, 0.6715], ["Bi", "4g", 0, 0.2084, 0], ["Bi", "4i", 0.2945, 0, 0.8984], ["Bi", "8j", 0.1218, 0.1975, 0.6824]], "relaxed_in": "r²SCAN+rVV10", "starting_structure": "a calculated one from the Alexandria database"}, "values": {"mean_charges_e": {"Sr": 1.39, "Sn": 0.08, "Bi": -0.37}, "charges_of_unlike_sites_e": {"Bi1": -0.32, "Bi2": -0.39, "Bi3": -0.38}, "mean_basin_volumes_Å3": {"Sr": 22.2, "Sn": 30.1, "Bi": 37.4}}, "ground_state": {"method": "r²SCAN+rVV10", "program": "our DFT code", "energy_above_hull_meV_per_atom": 121, "magnetic_order": "none"}, "run_times": {"this_property": ["Our DFT code, r²SCAN+rVV10 single point with Bader charges (12 atoms, 240 k-points): 17 s on 16 vCPUs (AMD EPYC)."]}}